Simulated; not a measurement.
{"material": "amorphous As₅S₅₀Te₄₅", "nominal_atomic_percent": {"As": 5.0, "S": 50.0, "Te": 45.0}, "how_its_cells_were_made": "A learned potential (a NEP) cooled 6 melts of about 100 atoms (starting temperature 1200 K) at 0.7 K/ps, under 0.3 GPa, and another, PET-MAD, annealed them. VASP, in r²SCAN+rVV10 without spin, then relaxed each glass's atoms and volume at 0 K. The melts were cooled under a load, which was chosen to bring six trial glasses near their measured densities. So fast a quench leaves more disorder than a real glass has, and the composition may really crystallise or unmix.", "cell": "Number 5 of 6. One cell's values scatter about the glass's.", "atoms_in_the_cell": {"As": 4, "S": 50, "Te": 45}, "structure": {"method": "A learned potential's quench, last relaxed in r²SCAN+rVV10 by our DFT code.", "cubic_cell_side_angstrom": 14.476, "positions_angstrom": {"As": [[7.41, 9.45, 0.77], [13.17, 6.48, 0.71], [10.04, 4.31, 9.77], [10.08, 11.02, 6.34]], "S": [[1.92, 13.98, 2.88], [5.57, 2.41, 8.32], [1.19, 2.96, 11.06], [1.65, 6.54, 12.0], [7.97, 2.37, 1.6], [3.36, 11.86, 7.31], [1.4, 1.73, 5.5], [3.37, 10.09, 11.46], [1.9, 4.54, 3.64], [12.87, 4.25, 0.9], [13.48, 0.68, 8.1], [14.25, 13.43, 7.34], [11.0, 12.82, 5.34], [7.93, 3.87, 10.67], [8.52, 9.35, 13.25], [9.27, 0.92, 8.08], [10.64, 1.94, 4.61], [12.61, 9.96, 1.79], [5.21, 9.36, 0.15], [11.08, 10.5, 10.67], [7.16, 11.68, 1.12], [4.35, 5.46, 9.98], [11.21, 3.41, 11.58], [6.21, 8.5, 4.23], [1.75, 11.13, 4.26], [6.86, 5.88, 7.36], [12.61, 9.83, 3.86], [7.32, 5.4, 11.81], [8.6, 12.91, 11.95], [3.27, 0.83, 1.94], [10.92, 8.95, 1.25], [6.25, 14.0, 3.65], [1.12, 13.07, 1.27], [1.61, 3.94, 0.29], [11.97, 10.3, 12.51], [5.28, 12.27, 4.08], [2.0, 5.9, 5.22], [10.21, 13.57, 8.65], [0.83, 11.89, 12.38], [1.02, 7.82, 8.64], [3.29, 4.02, 13.64], [9.0, 12.05, 8.18], [10.21, 6.51, 10.15], [3.73, 4.05, 3.1], [12.49, 6.86, 13.05], [10.93, 1.44, 11.03], [11.21, 6.97, 1.81], [13.46, 5.14, 9.8], [5.34, 6.73, 3.83], [8.3, 10.78, 5.0]], "Te": [[0.45, 7.67, 4.33], [14.08, 3.66, 13.29], [4.7, 12.24, 11.37], [1.61, 8.15, 1.93], [4.71, 6.96, 14.24], [3.32, 10.23, 2.66], [9.59, 7.28, 7.84], [7.34, 10.67, 11.6], [8.7, 8.15, 4.72], [0.77, 12.44, 10.0], [8.07, 0.37, 6.06], [13.23, 11.94, 5.09], [13.05, 0.12, 10.57], [5.8, 2.74, 0.51], [1.41, 2.21, 7.91], [8.6, 5.33, 3.92], [14.39, 8.15, 12.26], [5.36, 0.2, 13.92], [9.38, 2.87, 14.17], [5.92, 8.77, 8.56], [13.49, 1.56, 4.81], [12.76, 10.75, 8.93], [3.17, 1.83, 12.09], [13.01, 12.44, 13.23], [12.05, 0.66, 1.7], [5.72, 0.04, 7.51], [4.46, 6.25, 7.83], [6.47, 5.99, 1.69], [5.18, 8.5, 11.15], [7.27, 3.91, 6.0], [14.35, 0.52, 0.24], [13.22, 7.78, 9.18], [5.6, 11.53, 6.41], [9.26, 12.21, 2.15], [3.9, 3.29, 6.81], [4.53, 1.37, 3.92], [13.37, 4.18, 5.74], [3.08, 14.23, 9.9], [10.67, 3.89, 5.85], [1.33, 5.29, 9.8], [2.08, 10.01, 6.37], [8.9, 5.54, 13.77], [6.92, 0.12, 11.59], [12.07, 7.27, 6.54], [10.27, 13.75, 14.46]]}}, "density": {"method": "The volume that VASP's r²SCAN+rVV10 gave after the learned potential's quench.", "known_error": "It was about 4% under the measured density in 32 chalcogenide glasses and films.", "g_per_cm3": 4.18}, "thermal_conductivity": {"method": "Calculated by the harmonic theory of Allen and Feldman, in r²SCAN+rVV10 without spin, by our plane-wave PAW DFT code. That relaxed the cell's atoms again at its volume, to 0.003 eV/Å, and found its force constants by perturbation theory, at 300 eV and Γ. They were interpolated to 4×4×4 wavevectors. The long-ranged forces of the Born charges are left out in this cell, where the filled and empty levels at that k-point, which may be a defect's, lie within 0.5 eV, and the levels there are smeared by 0.05 eV. A mode's diffusivity sums its couplings to the others by the heat flux, and we gave that sum's delta function a Gaussian's standard deviation of 0.39 meV, which is four spacings of the lower half of the modes. The modes have Bose–Einstein statistics, and the structure is frozen at every temperature. Anharmonicity, the long free paths of sound waves, any electrons' heat and a film's interfaces are left out.", "known_error": "It usually reads low, and it failed its check on changes. For about 35 chalcogenide glasses and films at room temperature, it gave a median of about 0.75 of the measured value, and 0.6 to 1.15 for eight in ten. Most bulk selenides read about 0.7, as did Ge₂Sb₂Te₅, the best-measured film, while one laboratory's films and two Te-rich glasses mostly read high. It followed the changes among bulk Ge–Ga–Se glasses, but among like tellurides it did worse than assuming none. Other temperatures are unchecked, and many such glasses soften or crystallise below 600 K.", "cautions": ["Some of these results are doubtful; see the notes after them."], "at_300_k_w_per_m_k": 0.154, "along_x_y_and_z_at_300_k_w_per_m_k": [0.151, 0.173, 0.136], "by_temperature_w_per_m_k": {"100 K": 0.142, "150 K": 0.149, "200 K": 0.151, "250 K": 0.153, "300 K": 0.154, "400 K": 0.155, "500 K": 0.155, "600 K": 0.155}, "notes_on_the_results": {"cautions": ["In this cell, some interpolated modes away from Γ are imaginary, and are left out."]}}, "run_times": ["r²SCAN+rVV10 relaxation, perturbation theory and Allen–Feldman sums in our DFT code (99 atoms): 799 s on 16 vCPUs (AMD EPYC)."]}